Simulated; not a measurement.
{"formula": "MgSi23", "space_group": "Pm-3n", "property": "surface energy and work function", "of": {"face": "(1 1 0)", "terminations": ["2 Si, with 2 Si at 0.42 Å, Si at 0.84 Å and Si at 1.38 Å beneath it as cut", "Si, with Si at 0.43 Å and 2 Si at 0.96 Å beneath it as cut"]}, "method": {"name": "r²SCAN on a slab", "program": "dft", "known_error": "In our r²SCAN tests, work functions were 0.2 eV too low on average and up to 0.7 (37 faces of 16 crystals), and five elements' mean surface energies within 21% of measurement; compounds' are untested."}, "notes": ["The surface stress is rough: in our test on one face of a metal, it went from 0.8 to 1.9 N/m with the mesh and the thickness.", "The cut breaks 8.2 Si–Si (2.36 to 2.39 Å) and 6.8 Mg–Si (3.23 to 3.36 Å) bonds per nm², for the two new faces together.", "The slab's two sides differ, so its energy and stress are their means, and any pair of numbers is in the order of the terminations.", "The slab is bare and stoichiometric. A learned potential (PET-OMat) chose its cut and starting positions, from which r²SCAN relaxed it, with its middle held. A reconstruction may have been missed, and no other thickness was tried."], "caution": "Some of these results are doubtful; see the notes after them.", "values": {"mean_surface_energy_J_per_m2": 1.16, "work_function_eV": [4.49, 4.24], "mean_tensile_surface_stress_averaged_over_directions_N_per_m": -0.6, "outer_atoms_move_out_from_slab_middle_A": [{"Si": -0.11}, {"Si": -0.82}]}, "structure": {"cell": {"a": 10.193}, "sites": [["Mg", "2a", 0, 0, 0], ["Si", "6c", 0.25, 0, 0.5], ["Si", "16i", 0.183, 0.183, 0.183], ["Si", "24k", 0, 0.3079, 0.117]], "relaxed_in": "r²SCAN", "starting_structure": "a calculated one from the Alexandria database", "slab": {"atoms": 96, "thickness_A": 14.4, "surface_cell": {"a": 10.19, "b": 14.42, "gamma": 90.0}}}, "ground_state": {"method": "r²SCAN", "program": "dft", "energy_above_hull_meV_per_atom": 128, "magnetic_order": "none"}, "notes_on_the_results": {"notes": ["Relaxing moves Mg atoms by up to 2.3 Å, so the values are of a face that has rearranged, and may no longer end as it was cut.", "Another cut of this face, which the learned potential puts about as low or lower, wasn't calculated to the end or failed a check.", "The remaining notes are on the crystal's structure and ground state.", "The ground state's bands, in r²SCAN, touch or overlap only slightly, and that functional can close a real gap."]}, "run_times": {"this_property": ["The learned potential PET-OMat, first guess at the structure, which DFT may not use (48 atoms): 9 s on 4 vCPUs (Intel Xeon).", "The learned potential PET-OMat, screening and relaxations of candidate slabs, 4 runs: from 2.1 min (at most 112 atoms, 3 faces) to 9.9 min (at most 200 atoms, 4 faces) on 16 vCPUs, summing to 18 min.", "r²SCAN relaxation in a fixed cell (96 atoms, 9 k-points, cell with vacuum, 7 steps): 6 s on one H100 GPU.", "r²SCAN relaxation in a fixed cell, 4 runs (cell with vacuum): from 67 s (48 atoms, 16 k-points, 7 steps) to 2.6 min (96 atoms, 12 k-points, 8 steps) on 16 vCPUs, summing to 6.9 min.", "r²SCAN single point, 2 runs: 4 s (48 atoms, 192 k-points) and 4 s (96 atoms, 16 k-points, cell with vacuum) on one H100 GPU.", "r²SCAN single point, 4 runs (cell with vacuum): from 55 s (48 atoms, 36 k-points) to 2.2 min (96 atoms, 24 k-points) on 16 vCPUs (Intel Xeon), summing to 6.9 min.", "r²SCAN single point, 2 runs (48 atoms): 91 s (252 k-points) and 3.9 min (216 k-points) on 4 vCPUs (Intel Xeon).", "Together these used 8.8 vCPU-hours and 14 s of an H100.", "These runs were for 5 cuts of its faces together."]}}